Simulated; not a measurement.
{"formula": "Sr6Os2ON6", "space_group": "R-3", "property": "altermagnetism and spin splitting", "method": {"name": "r²SCAN", "program": "dft", "known_error": "Its classing of a given order agreed with a second analysis for all 137 antiferromagnets in our tests, so it is as sure as the calculated order and structure."}, "notes": ["These values belong to the calculated collinear order, which may well not be the real one, and another order would have others.", "The values leave out spin–orbit coupling.", "The remaining notes are on the crystal's structure and ground state.", "The magnetic orders were compared without spin–orbit coupling, which is strong on Os, and can change which is lowest.", "r²SCAN can give a metal moments that are too large, or that the real one lacks, and can choose the wrong order."], "caution": "The crystal's structure or ground state is in some doubt; see the notes after the results.", "structure": {"cell": {"a": 7.672, "c": 16.29}, "sites": [["Sr", "18f", 0.0185, 0.4314, 0.7475], ["Os", "6c", 0, 0, 0.2493], ["O", "3a", 0, 0, 0], ["N", "18f", 0.0118, 0.2438, 0.2482]], "relaxed_in": "r²SCAN", "starting_structure": "a calculated one, made by putting other elements into a structure from the Materials Project or the Crystallography Open Database and relaxing it with the learned potential PET-OMat"}, "values": {"is_altermagnet": false, "largest_spin_moment_within_a_sphere_μB": 0.45}, "ground_state": {"method": "r²SCAN", "program": "dft", "energy_above_hull_meV_per_atom": 0, "magnetic_order": "antiferromagnetic", "kind_of_order_is_decided_in_this_method": false}, "notes_on_the_results": {"notes": ["In the calculated order, spins are parallel out to 5.18 Å, and opposed in all of the Os–Os pairs at 5.21 Å and in all at 7.01 Å. The real crystal's pattern can be another.", "It isn't an altermagnet, since a translation takes one spin's atoms to the other's, which makes the two spins' bands the same at every k-point. None of the orders that were searched is one.", "The remaining notes are on the crystal's structure and ground state.", "The magnetic order is undecided, since the lowest states are too close to rank with confidence.", "The ground state's Fermi level lies about 0.2 eV below a gap of about 0.4 eV, with 2 holes between them for every 30 atoms.", "Spin–orbit coupling takes the ground state's density of states at the Fermi level from 0.30 to 0.17 per eV per atom."]}}